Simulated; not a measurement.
{"formula": "Ca3ZnO4", "space_group": "Pmn2_1", "property": "effective masses", "method": {"name": "r²SCAN without spin–orbit coupling or phonons, as the bare bands' conductivity masses, averaged over each edge's carriers at 300 K", "program": "The DFT code and BoltzTraP2 26.3.1", "known_error": "In our tests against HSE06 with spin–orbit coupling, r²SCAN's mean masses were 8% off for the electrons of 12 semiconductors and 13% off for the holes of nine, which were mostly too light."}, "notes": ["A carrier's mass is the harmonic mean over directions.", "The distance to the next band is the least at one k-point, among the states within 0.1 eV of the edge.", "Values are capped at 50 mₑ. A heavier mass is only rough, and the interpolation's noise can make it far too light.", "Coordinates of k are in the reciprocal axes of the conventional cell.", "The remaining notes are on the crystal's structure and ground state.", "The gap in r²SCAN is typically 20 to 30% too narrow, by our tests."], "caution": "The crystal's structure or ground state is in some doubt; see the notes after the results.", "values": {"electron_mass_mₑ": 0.43, "electron_masses_by_direction_mₑ": {"along a": 0.39, "along b": 0.41, "along c": 0.5}, "electron_density_of_states_mass_mₑ": 0.43, "effective_density_of_conduction_states_at_300_K_per_cm3": 7e+18, "conduction_bottom_at": "Γ", "distance_to_the_next_conduction_band_eV": 1.8, "hole_mass_mₑ": 2.2, "hole_masses_by_direction_mₑ": {"along c": 0.78, "along a": 19, "along b": "over 50"}, "hole_density_of_states_mass_mₑ": 11, "effective_density_of_valence_states_at_300_K_per_cm3": 8.7e+20, "valence_top_at": "zone-boundary point k = (0.5, 0.5, 0.5)", "distance_to_the_next_valence_band_eV": 0.0}, "structure": {"cell": {"a": 7.629, "b": 6.614, "c": 4.788}, "sites": [["Ca", "2a", 0, 0.145, 0], ["Ca", "4b", 0.2483, 0.3285, 0.5002], ["Zn", "2a", 0, 0.8238, 0.4704], ["O", "2a", 0, 0.1318, 0.5076], ["O", "2a", 0, 0.819, 0.0384], ["O", "4b", 0.2354, 0.6782, 0.5083]], "relaxed_in": "r²SCAN", "starting_structure": "a calculated one from the Alexandria database"}, "ground_state": {"method": "r²SCAN", "program": "dft", "energy_above_hull_meV_per_atom": 122, "magnetic_order": "none"}, "notes_on_the_results": {"notes": ["Holes, whose edge lies at the zone-boundary point k = (0.5, 0.5, 0.5): 0.78 mₑ along c, 18.8 along a and 210 along b, with a harmonic mean of 2.24. Their density-of-states mass, with all bands and valleys, is 10.6 mₑ. Two bands meet at the edge.", "The remaining notes are on the crystal's structure and ground state.", "Another structure of this formula, one built by analogy with a form of Ca₃CdO₄, in space group Cmmm, lies 36 meV per atom below the crystal."]}, "run_times": {"this_property": ["r²SCAN single point with band energies, 2 runs (16 atoms, 54 k-points): 16 s (bands at 1 k-point) and 31 s (bands at 48 k-points) on 4 vCPUs (AMD EPYC).", "r²SCAN single point with band energies, 5 runs (16 atoms, 54 k-points): from 19 s (bands at 166 k-points) to 43 s (bands at 320 k-points) on 16 vCPUs (AMD EPYC), summing to 2.1 min.", "BoltzTraP2, band interpolation and Boltzmann transport (16 atoms, 3 bands, 668 irreducible k-points): 24 s on 4 vCPUs (AMD EPYC).", "Together these used 38 vCPU-minutes."]}}